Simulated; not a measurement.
{"formula": "K2Co(SeO4)2·2H2O", "space_group": "P-1", "property": "altermagnetism and spin splitting", "method": {"name": "r²SCAN+U (U = 2.3 eV on Co)", "program": "dft", "known_error": "Its classing of a given order agreed with a second analysis for all 137 antiferromagnets in our tests, so it is as sure as the calculated order and structure."}, "notes": ["The remaining notes are on the crystal's structure and ground state.", "In our tests on oxides, the gap in r²SCAN with a U missed measured ones by 0.5 eV on average, and was about as often too wide as too narrow.", "r²SCAN+U can choose the wrong magnetic order, or give one to a crystal that really has none."], "structure": {"cell": {"a": 5.56, "b": 6.561, "c": 7.461, "alpha": 111.35, "beta": 96.8, "gamma": 105.17}, "sites": [["K", "2i", 0.2728, 0.6794, 0.2638], ["Co", "1a", 0, 0, 0], ["H", "2i", 0.1388, 0.9853, 0.6896], ["H", "2i", 0.1486, 0.1503, 0.3883], ["Se", "2i", 0.3674, 0.6958, 0.7748], ["O", "2i", 0.0287, 0.0044, 0.287], ["O", "2i", 0.1552, 0.7293, 0.9139], ["O", "2i", 0.2658, 0.4266, 0.6124], ["O", "2i", 0.357, 0.2577, 0.0788], ["O", "2i", 0.4013, 0.8785, 0.6685]], "relaxed_in": "r²SCAN+U (U = 2.3 eV on Co)", "starting_structure": "a measured one from the Crystallography Open Database"}, "values": {"is_altermagnet": false, "largest_spin_moment_within_a_sphere_μB": 2.64}, "ground_state": {"method": "r²SCAN+U", "program": "dft", "energy_above_hull_meV_per_atom": 0, "magnetic_order": "antiferromagnetic"}, "notes_on_the_results": {"notes": ["In the calculated order, spins are opposed in all of the Co–Co pairs at 5.56 Å and in all at 6.56 Å. The real crystal's pattern can be another.", "It isn't an altermagnet, since a translation takes one spin's atoms to the other's, which makes the two spins' bands the same at every k-point. None of the orders that were searched is one."]}}